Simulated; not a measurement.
{"formula": "YMn3Si2", "space_group": "P6/mmm", "property": "relaxed structure and formation energy", "method": {"name": "r²SCAN", "program": "dft", "known_error": "On magnetic metals in our tests, it missed measured formation enthalpies by 0.08 eV per atom and volumes by 2% on average. Its competing phases and elements may have used any of our builds. Put on one zero, their energies agreed within 0.13 meV per atom in nine of ten, but about one magnetic run in fifty ended in another state."}, "notes": ["A learned potential took the relaxation's first steps, and DFT finished it. No distortion of lower symmetry was looked for, except any that an order of spins or orbitals brings, so the crystal may be unstable against one.", "The hull is built from a list of measured and predicted phases of these elements, in the same method. Most of those were relaxed by a learned potential and then loosely by DFT, which in a few left the potential's cell as it was.", "In our tests the cohesive energies of 22 transition metals missed by 0.4 eV per atom on average, and a compound carries its elements' errors in proportion.", "The states at the Fermi level are averaged over about 0.1 eV.", "The formation energy is relative to hcp Y (ferromagnetic in r²SCAN, unlike the real metal; the moments lower that metal by about 40 meV per Y atom), antiferromagnetic δ-Mn (lower in r²SCAN than its usual form) and diamond Si.", "Our list of phases has no other structure of this formula, so none was compared.", "r²SCAN can give a metal moments that are too large, or that the real one lacks, and can choose the wrong order.", "r²SCAN's large moments on Mn made several metals' volumes over 5% too large in our tests."], "caution": "Some of these results are doubtful; see the notes after them.", "structure": {"cell": {"a": 5.378, "c": 3.792}, "sites": [["Y", "1a", 0, 0, 0], ["Mn", "3g", 0.5, 0, 0.5], ["Si", "2c", "1/3", "2/3", 0]], "relaxed_in": "r²SCAN", "before_relaxation": {"source": "a calculated one from the Alexandria database", "space_group": "P6/mmm", "cell": {"a": 5.226, "c": 3.758}, "sites": [["Y", "1a", 0, 0, 0], ["Mn", "3g", 0.5, 0, 0.5], ["Si", "2c", "1/3", "2/3", 0]]}}, "values": {"formation_energy_eV_per_atom": -0.479, "energy_above_hull_meV_per_atom": 64, "cohesive_energy_eV_per_atom": 4.34, "band_gap_eV": 0.0, "states_at_fermi_level_per_eV_per_atom": 0.44, "unenhanced_sommerfeld_coefficient_mJ_per_K2_per_mol_of_atoms": 1.05, "density_g_per_cm3": 5.42, "volume_Å3_per_atom": 15.83, "magnetic_order": "antiferromagnetic", "kind_of_order_is_decided_in_this_method": true, "net_moment_μB_per_formula_unit": 0.0, "dimensions_of_bonding": 3, "is_polar": false, "nearest_neighbours_Å": {"Mn–Si": 2.45, "Y–Si": 3.11}, "neighbours": {"Y": "6 Si at 3.11 Å, 12 Mn at 3.29 Å and 2 Y at 3.79 Å", "Mn": "4 Si at 2.45 Å, 4 Mn at 2.69 Å and 4 Y at 3.29 Å", "Si": "6 Mn at 2.45 Å, 3 Si at 3.11 Å and 3 Y at 3.11 Å"}, "lowest_mixture_of_other_formulas": [{"formula": "YMn4Si2", "space_group": "P4_2/mnm", "share_of_atoms": 0.583, "formation_energy_eV_per_atom": -0.482, "structure_is_by_analogy": true}, {"formula": "YMn2Si2", "space_group": "I4/mmm", "share_of_atoms": 0.417, "formation_energy_eV_per_atom": -0.631, "structure_is_from": "the Materials Project"}], "energy_above_that_mixture_meV_per_atom": 64}, "notes_on_the_results": {"notes": ["A non-collinear magnetic order, of which none was calculated, is likely to be lower.", "In its magnetic order, a distortion strains the crystal by up to 0.8% and shifts atoms by up to 0.07 Å, which is averaged out in the structure that is given."]}, "run_times": {"relaxation_and_ground_state": ["The learned potential PET-OMat, first guess at the structure, which DFT may not use (6 atoms): 8 s on 4 vCPUs (Intel Xeon).", "r²SCAN single point, 10 runs: from 7 s (6 atoms, 704 k-points, light settings) to 29 s (6 atoms, 704 k-points, spin-polarised, light settings) on 4 vCPUs (Intel Xeon), summing to 3.1 min.", "r²SCAN single point, 9 runs (12 atoms, spin-polarised): from 9 s (245 k-points, light settings) to 37 s (384 k-points, light settings) on 16 vCPUs, summing to 3.1 min.", "r²SCAN relaxation (6 atoms, 490 k-points, spin-polarised, 6 steps): 21 s on 4 vCPUs (Intel Xeon).", "r²SCAN relaxation, 2 runs (12 atoms, spin-polarised): 34 s (210 k-points, 6 steps) and 53 s (245 k-points, 8 steps) on 16 vCPUs (Intel Xeon).", "r²SCAN single point (6 atoms, 490 k-points, spin-polarised, light settings): 34 s on 4 vCPUs (Intel Xeon).", "r²SCAN single point with band energies (12 atoms, 504 k-points, bands at 225 k-points, spin-polarised): 39 s on 16 vCPUs (Intel Xeon).", "Together these used 1.7 vCPU-hours."]}}